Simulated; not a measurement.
{"material": "CuAu(101) on W₂C(101) (ζ-Fe₂N structure)", "family": "metal films on conducting carbides and nitrides", "design": {"metal": "CuAu(101)", "substrate": "W2C(101)"}, "interface": "CuAu(101) on W₂C(101) (ζ-Fe₂N structure)", "metal_structure": "L1₀", "model": "A clean film on a clean face, at 0 K. It is strained to a common cell with at least six of its atoms to a layer, and never to a smaller one or a multiple of that, even where the two lattices match, so it usually meets the face at many different sites. The work of adhesion is the work to part them, or twice the metal's surface energy if that is less. The contact angle follows from it by the Young–Dupré equation.", "method": "r²SCAN+rVV10 with PAW at 450 eV, in the DFT code. The learned potential PET-MAD searched for the face's reconstruction and the film's placing, and DFT relaxed the lowest that it found, with the ceramic's lower half held and the film's outer layers rigid. There is no dipole correction. Each material's crystal and surface energy, and an insulator's band edges, were calculated once beforehand, and aren't among this design's timed runs.", "check_against_measurements": {"summary": "The work of adhesion was compared with published wetting, mostly read at second hand (Samsonov 1980, Xiao 1996, Nicholas 1998, Frage 2002, and others). Nearly all is of liquid drops, whose works were divided by 0.78, the median ratio of the liquids' measured tensions to the calculated surface energies. Only six pairs on these crystals were scored, too few for a verdict. Changes between Ag, Cu, Co and Ni on TiN were 0.89 J/m² off, against 1.68 for predicting none. The one change of substrate was 2.7 J/m² off, against a single doubtful angle for Co on ZrN, so the least change is supported only for a change of metal. On TiN and TiC, Ag, Cu, Co and Sn came out 0.5 to 1.2 J/m² too high. Pairs that reacted in the laboratory or were disputed were left out, though some are allowed here, such as Co on TiC. The angle was not scored, and the height is unchecked. Those six are all on the rock salt structure. Two that were found later, Cu on Mo₂C and Ag on Ti₂SnC, were missed by 0.1 and 0.2 J/m². The second was calculated to wet fully, so its value is just twice silver's surface energy. The other structures are unchecked, as are films of Sb, Bi and compounds.", "properties": {"work of adhesion": {"bar": "missed, with an error in a change of 1.30 J/m² where at most 0.45 was allowed, on 4 independent changes where 8 were needed", "least_change_taken_as_resolved": "1.5 J/m²"}}}, "known_limit": "The work to part is the strained film's, while the metal's surface energy is the unstrained one. The contact angle, the cap on the work of adhesion and any interface energy therefore mix the two, and may be biased where the strain changes the film's area by over 5%, as it does in this cell. The size of that bias wasn't calculated.", "warnings": ["The film is perfectly ordered, and none of its elements is let gather at a face. Its contact angle is only formal."], "caution": "Some of these results are doubtful; see the notes after them.", "work_of_adhesion_J_per_m2": 2.81, "work_to_part_J_per_m2": 3.08, "work_to_part_before_sides_relax_J_per_m2": 4.18, "work_to_part_by_PET_MAD_J_per_m2": 2.47, "given_back_as_sides_relax_J_per_m2": {"film": 0.81, "ceramic": 0.28}, "contact_angle_degrees": 0, "metal_surface_energy_J_per_m2": 1.41, "ceramic_surface_energy_mean_of_both_faces_J_per_m2": 3.32, "first_layer_above_highest_ceramic_atom_angstrom": 1.89, "first_layer_to_nearest_ceramic_atom": {"Au–W": {"least_angstrom": 2.76, "mean_angstrom": 2.85, "film_atoms": 7, "film_atoms_near_the_least": 7, "near_means_within_angstrom": 0.35}, "Au–C": {"least_angstrom": 2.7, "mean_angstrom": 3.06, "film_atoms": 7, "film_atoms_near_the_least": 3, "near_means_within_angstrom": 0.35}, "Cu–W": {"least_angstrom": 2.53, "mean_angstrom": 2.65, "film_atoms": 7, "film_atoms_near_the_least": 7, "near_means_within_angstrom": 0.35}, "Cu–C": {"least_angstrom": 2.03, "mean_angstrom": 2.55, "film_atoms": 7, "film_atoms_near_the_least": 4, "near_means_within_angstrom": 0.35}}, "in_the_top_angstrom_of_a_cell_of_the_bare_face": "2 C and 4 W", "area_angstrom2": 85.1, "film_principal_strains": [-0.0083, -0.0507], "angle_as_laid_between_film_shortest_in_plane_bond_and_face_shortest_repeat_degrees": 34.8, "k_mesh": [3, 3, 1], "crystals": ["W₂C is indexed in Pbcn, with a = 4.710 Å, b = 6.064 Å, c = 5.195 Å, as DFT relaxed it. It started from the Materials Project's entry mp-2034, which PET-MAD relaxed first.", "CuAu is indexed in P4/mmm, with a = 2.845 Å, c = 3.533 Å, as DFT relaxed it. It started from the Crystallography Open Database's entry 9004223, which PET-MAD relaxed first."], "structure_relaxed_by_PET_MAD": {"cell_angstrom": [[-7.013, 6.064, 0.0], [-7.013, -6.064, 0.0], [0.0, 0.0, 29.299]], "elements": ["W", "W", "W", "W", "C", "C", "C", "C", "W", "W", "W", "W", "W", "W", "W", "W", "C", "C", "C", "C", "W", "W", "W", "W", "W", "W", "W", "W", "C", "C", "C", "C", "W", "W", "W", "W", "W", "W", "W", "W", "C", "C", "C", "C", "W", "W", "W", "W", "W", "W", "W", "W", "C", "C", "C", "C", "W", "W", "W", "W", "W", "W", "W", "W", "C", "C", "C", "C", "W", "W", "W", "W", "Cu", "Cu", "Cu", "Cu", "Cu", "Cu", "Cu", "Au", "Au", "Au", "Au", "Au", "Au", "Au", "Cu", "Cu", "Cu", "Cu", "Cu", "Cu", "Cu", "Au", "Au", "Au", "Au", "Au", "Au", "Au", "Cu", "Cu", "Cu", "Cu", "Cu", "Cu", "Cu", "Au", "Au", "Au", "Au", "Au", "Au", "Au", "Cu", "Cu", "Cu", "Cu", "Cu", "Cu", "Cu", "Au", "Au", "Au", "Au", "Au", "Au", "Au"], "positions_angstrom": [[-6.372, 2.267, 5.741], [-6.372, -3.797, 5.741], [-6.339, 5.299, 5.764], [-6.339, -0.765, 5.764], [-8.369, -0.767, 5.712], [-1.356, -0.767, 5.712], [-4.879, 3.778, 5.5], [-4.879, -2.286, 5.5], [-10.357, -0.906, 6.175], [-3.344, -0.906, 6.175], [-3.362, 2.391, 6.168], [-10.374, 2.391, 6.168], [-8.213, -2.298, 7.194], [-8.213, 3.766, 7.194], [-1.197, 0.742, 7.227], [-8.21, 0.742, 7.227], [-3.292, 0.749, 7.456], [-10.305, 0.749, 7.456], [-8.389, 2.243, 5.686], [-8.389, -3.821, 5.686], [-5.376, 0.762, 7.699], [-12.389, 0.762, 7.699], [-5.358, 3.75, 7.8], [-5.358, -2.315, 7.8], [-3.115, 2.262, 8.934], [-10.128, 2.262, 8.934], [-10.125, -0.756, 8.939], [-3.112, -0.756, 8.939], [-8.67, -2.296, 9.224], [-8.67, 3.768, 9.224], [-12.188, -0.734, 9.216], [-5.175, -0.734, 9.216], [-7.24, -0.745, 9.477], [-7.24, 5.319, 9.477], [-7.198, -3.777, 9.523], [-7.198, 2.287, 9.523], [-5.063, 3.774, 10.686], [-5.068, -2.301, 10.649], [-5.003, 0.74, 10.725], [-12.014, 0.724, 10.725], [-7.101, -5.333, 10.947], [-7.101, 0.746, 10.96], [-3.603, 2.296, 11.029], [-10.605, 2.292, 10.968], [-2.18, 0.749, 11.248], [-9.188, 0.748, 11.264], [-9.156, -2.268, 11.277], [-9.123, 3.768, 11.296], [-6.988, 2.257, 12.457], [-6.978, -3.797, 12.379], [-6.942, 5.31, 12.46], [-6.948, -0.737, 12.461], [-9.035, -0.71, 12.776], [-2.004, -0.784, 12.761], [-5.529, 3.765, 12.773], [-5.532, -2.293, 12.72], [-11.123, -0.738, 12.998], [-4.091, -0.758, 12.899], [-4.04, 2.296, 13.098], [-11.05, 2.305, 13.002], [-8.817, -2.376, 14.033], [-8.799, 3.656, 14.15], [-1.929, 0.841, 14.082], [-8.938, 0.855, 14.217], [-7.48, -3.831, 14.623], [-7.371, 2.167, 14.706], [-3.938, 0.705, 14.494], [-10.986, 0.77, 14.463], [-5.944, 0.594, 14.645], [-13.001, 0.76, 14.589], [-6.163, 3.838, 14.745], [-6.11, -2.253, 14.702], [-15.779, 2.281, 16.447], [-12.323, -0.113, 17.006], [-22.079, -0.992, 16.119], [-17.614, -0.98, 15.574], [-13.266, -2.338, 17.284], [-17.974, -3.624, 15.629], [-21.328, 1.438, 16.801], [-18.65, 1.701, 17.001], [-14.876, -0.425, 16.307], [-17.693, 4.127, 15.945], [-19.682, -0.929, 17.135], [-16.119, -2.692, 17.088], [-20.161, -3.716, 17.116], [-16.793, -5.477, 17.15], [-17.961, 2.756, 19.31], [-14.094, 1.001, 19.255], [-24.018, -0.766, 19.33], [-18.945, 0.264, 19.35], [-15.021, -1.476, 19.209], [-20.059, -2.399, 19.38], [-16.032, -4.124, 19.317], [-16.503, 0.61, 18.477], [-12.472, -1.135, 19.39], [-15.499, 3.211, 18.876], [-17.544, -1.91, 19.305], [-20.528, 2.308, 19.355], [-18.532, -4.591, 19.283], [-21.533, -0.256, 19.174], [-15.699, 1.798, 21.583], [-11.692, 0.066, 21.583], [-21.71, -1.667, 21.583], [-16.701, -0.801, 21.583], [-19.707, 3.531, 21.583], [-17.703, -3.4, 21.583], [-20.708, 0.932, 21.583], [-18.204, 1.365, 21.583], [-14.197, -0.368, 21.583], [-17.202, 3.964, 21.583], [-19.206, -1.234, 21.583], [-15.198, -2.967, 21.583], [-20.208, -3.833, 21.583], [-23.213, 0.499, 21.583], [-17.276, 2.48, 23.799], [-13.269, 0.747, 23.799], [-23.287, -0.985, 23.799], [-18.278, -0.119, 23.799], [-14.271, -1.852, 23.799], [-19.28, -2.718, 23.799], [-22.285, 1.614, 23.799], [-15.773, 0.314, 23.799], [-18.779, 4.646, 23.799], [-14.772, 2.913, 23.799], [-16.775, -2.285, 23.799], [-19.78, 2.047, 23.799], [-17.777, -4.884, 23.799], [-20.782, -0.552, 23.799]]}, "structure_relaxed_by_DFT": {"cell_angstrom": [[-7.013, 6.064, 0.0], [-7.013, -6.064, 0.0], [0.0, 0.0, 29.299]], "elements": ["W", "W", "W", "W", "C", "C", "C", "C", "W", "W", "W", "W", "W", "W", "W", "W", "C", "C", "C", "C", "W", "W", "W", "W", "W", "W", "W", "W", "C", "C", "C", "C", "W", "W", "W", "W", "W", "W", "W", "W", "C", "C", "C", "C", "W", "W", "W", "W", "W", "W", "W", "W", "C", "C", "C", "C", "W", "W", "W", "W", "W", "W", "W", "W", "C", "C", "C", "C", "W", "W", "W", "W", "Cu", "Cu", "Cu", "Cu", "Cu", "Cu", "Cu", "Au", "Au", "Au", "Au", "Au", "Au", "Au", "Cu", "Cu", "Cu", "Cu", "Cu", "Cu", "Cu", "Au", "Au", "Au", "Au", "Au", "Au", "Au", "Cu", "Cu", "Cu", "Cu", "Cu", "Cu", "Cu", "Au", "Au", "Au", "Au", "Au", "Au", "Au", "Cu", "Cu", "Cu", "Cu", "Cu", "Cu", "Cu", "Au", "Au", "Au", "Au", "Au", "Au", "Au"], "positions_angstrom": [[-6.372, 2.267, 5.741], [-6.372, -3.797, 5.741], [-6.339, 5.299, 5.764], [-6.339, -0.765, 5.764], [-8.369, -0.767, 5.712], [-1.356, -0.767, 5.712], [-4.879, 3.778, 5.5], [-4.879, -2.286, 5.5], [-10.357, -0.906, 6.175], [-3.344, -0.906, 6.175], [-3.362, 2.391, 6.168], [-10.374, 2.391, 6.168], [-8.213, -2.298, 7.194], [-8.213, 3.766, 7.194], [-1.197, 0.742, 7.227], [-8.21, 0.742, 7.227], [-3.292, 0.749, 7.456], [-10.305, 0.749, 7.456], [-8.389, 2.243, 5.686], [-8.389, -3.821, 5.686], [-5.376, 0.762, 7.699], [-12.389, 0.762, 7.699], [-5.358, 3.75, 7.8], [-5.358, -2.315, 7.8], [-3.115, 2.262, 8.934], [-10.128, 2.262, 8.934], [-10.125, -0.756, 8.939], [-3.112, -0.756, 8.939], [-8.67, -2.296, 9.224], [-8.67, 3.768, 9.224], [-12.188, -0.734, 9.216], [-5.175, -0.734, 9.216], [-7.24, -0.745, 9.477], [-7.24, 5.319, 9.477], [-7.198, -3.777, 9.523], [-7.198, 2.287, 9.523], [-5.048, 3.758, 10.667], [-5.05, -2.301, 10.649], [-4.997, 0.728, 10.734], [-12.011, 0.716, 10.738], [-7.089, -5.329, 10.947], [-7.097, 0.745, 10.954], [-3.587, 2.282, 11.038], [-10.602, 2.293, 10.983], [-2.158, 0.738, 11.229], [-9.184, 0.751, 11.246], [-9.168, -2.254, 11.274], [-9.134, 3.786, 11.283], [-7.008, 2.282, 12.408], [-6.998, -3.761, 12.363], [-6.944, 5.331, 12.466], [-6.97, -0.721, 12.459], [-9.042, -0.697, 12.758], [-2.004, -0.763, 12.742], [-5.542, 3.79, 12.702], [-5.547, -2.277, 12.686], [-11.134, -0.691, 12.96], [-4.101, -0.725, 12.909], [-4.066, 2.328, 13.086], [-11.034, 2.359, 13.011], [-8.882, -2.374, 14.019], [-8.823, 3.689, 14.114], [-1.932, 0.86, 14.067], [-8.937, 0.836, 14.186], [-7.489, -3.801, 14.6], [-7.39, 2.19, 14.644], [-3.908, 0.722, 14.515], [-10.964, 0.754, 14.487], [-5.92, 0.645, 14.588], [-12.983, 0.799, 14.525], [-6.05, 3.698, 14.689], [-6.096, -2.28, 14.671], [-15.66, 2.289, 16.418], [-12.284, -0.069, 16.946], [-22.036, -0.934, 16.023], [-17.552, -0.946, 15.607], [-13.22, -2.31, 17.216], [-17.976, -3.567, 15.615], [-21.298, 1.486, 16.725], [-18.639, 1.687, 16.936], [-14.782, -0.467, 16.203], [-17.604, 4.13, 16.137], [-19.683, -0.924, 17.064], [-16.072, -2.68, 17.025], [-20.124, -3.71, 17.105], [-16.748, -5.436, 17.072], [-17.904, 2.747, 19.203], [-14.053, 0.952, 19.173], [-23.972, -0.8, 19.198], [-18.887, 0.258, 19.254], [-14.964, -1.49, 19.129], [-19.995, -2.382, 19.3], [-15.977, -4.119, 19.238], [-16.46, 0.575, 18.314], [-12.419, -1.139, 19.32], [-15.43, 3.148, 18.918], [-17.489, -1.906, 19.235], [-20.468, 2.308, 19.271], [-18.471, -4.603, 19.202], [-21.497, -0.255, 19.113], [-15.683, 1.799, 21.478], [-11.676, 0.066, 21.478], [-21.694, -1.666, 21.478], [-16.685, -0.8, 21.478], [-19.69, 3.532, 21.478], [-17.687, -3.399, 21.478], [-20.692, 0.933, 21.478], [-18.188, 1.366, 21.478], [-14.18, -0.367, 21.478], [-17.186, 3.965, 21.478], [-19.189, -1.233, 21.478], [-15.182, -2.966, 21.478], [-20.191, -3.832, 21.478], [-23.196, 0.5, 21.478], [-17.26, 2.481, 23.694], [-13.252, 0.748, 23.694], [-23.27, -0.985, 23.694], [-18.261, -0.118, 23.694], [-14.254, -1.851, 23.694], [-19.263, -2.717, 23.694], [-22.269, 1.614, 23.694], [-15.757, 0.315, 23.694], [-18.762, 4.646, 23.694], [-14.755, 2.914, 23.694], [-16.759, -2.284, 23.694], [-19.764, 2.047, 23.694], [-17.76, -4.883, 23.694], [-20.766, -0.552, 23.694]]}, "work_of_adhesion_is_capped": "The calculated work to part is larger than the metal's own work of cohesion, so the work of adhesion is the latter. The work to part is the interface's, and a margin of under about 0.1 J/m² doesn't settle which would break first.", "notes_on_the_results": {"warnings": ["The first layer has been pulled out of shape. For 1 of its 7 Cu, the nearest atom of the film's other layers is 3.77 Å away, against 2.65 Å as it was laid. Parting the film just behind that layer wasn't calculated.", "In every placing that PET-MAD tried, some atom left its layer, so this interface is not abrupt."]}, "run_times": ["search of a film's placings with PET-MAD (128 atoms): 228 s on 16 vCPUs (AMD EPYC).", "r²SCAN+rVV10 relaxation of a slab, 5 runs (56 to 128 atoms): 72 to 1,150 s each on 16 vCPUs (AMD EPYC)."]}